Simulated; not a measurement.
{"series": "Ions by the loss of H from SiHBrₙ, in the gas", "what_changes": "the number of Br ligands, n", "about": "These values are gathered from the members' own records, and the series may have further members that aren't given here. A pair of members is compared in the methods that have both. The methods disagree on it if two put it in opposite orders, each by more than any stated margin, and it's otherwise too close to tell if one is within that margin. Signs are counted likewise. A percentage is null where the mean size is within the margin. Agreement between methods doesn't show that they're right.", "quantities": [{"quantity": "the threshold at 0 K of dissociative attachment, with the electron on what is lost, in eV", "methods_and_checks": ["A threshold is the least energy that an electron has to bring for the parts at rest, with no barrier or resonance calculated, and a negative one means that the step gives out energy. Single points in PySCF, in a triple-zeta basis with diffuse functions (quadruple zeta for CCSD(T)), on ωB97X-D3(BJ) structures, with a shared spin–orbit shift and, unless the value is vertical, zero-point energy. A member may never have been made. Each ion has the lowest form that any start reached. Other isomers weren't searched for, and may lie lower. Thresholds of attachment aren't checked against measurements."], "members": [{"member": "e⁻ + SiH → Si + H⁻", "ωB97M-V": 2.33, "PBE0-D3(BJ)": 2.39, "r²SCAN-D4": 2.32, "B2GP-PLYP-D3(BJ)": 2.48, "CCSD(T)": 2.33}, {"member": "e⁻ + SiHBr → SiBr + H⁻", "ωB97M-V": 2.35, "PBE0-D3(BJ)": 2.34, "r²SCAN-D4": 2.26, "B2GP-PLYP-D3(BJ)": 2.47, "CCSD(T)": 2.35}, {"member": "e⁻ + SiHBr2 → SiBr2 + H⁻", "ωB97M-V": 1.12, "PBE0-D3(BJ)": 1.49, "r²SCAN-D4": 1.53, "B2GP-PLYP-D3(BJ)": 1.5, "CCSD(T)": 1.29}, {"member": "e⁻ + SiHBr3 → SiBr3 + H⁻", "ωB97M-V": 2.99, "PBE0-D3(BJ)": 2.93, "r²SCAN-D4": 2.83, "B2GP-PLYP-D3(BJ)": 3.12, "CCSD(T)": 3.04}], "agreement": {"margin": 0.05, "all methods": {"on_each_member's_sign": {"agree": 4, "disagree": 0}, "on_each_pair's_order": {"agree": 5, "disagree": 0, "too_close_to_tell": 1}}, "PBE0-D3(BJ) against ωB97M-V": {"on_each_member's_sign": {"agree": 4, "disagree": 0}, "on_each_pair's_order": {"agree": 5, "disagree": 0, "too_close_to_tell": 1}, "mean_difference": 0.09, "mean_absolute_difference_as_percent_of_the_mean_size": 5.7, "mean_absolute_difference_in_changes_between_members_as_percent_of_their_mean_size": 24.2}, "r²SCAN-D4 against ωB97M-V": {"on_each_member's_sign": {"agree": 4, "disagree": 0}, "on_each_pair's_order": {"agree": 5, "disagree": 0, "too_close_to_tell": 1}, "mean_difference": 0.0375, "mean_absolute_difference_as_percent_of_the_mean_size": 7.6, "mean_absolute_difference_in_changes_between_members_as_percent_of_their_mean_size": 31.8}, "B2GP-PLYP-D3(BJ) against ωB97M-V": {"on_each_member's_sign": {"agree": 4, "disagree": 0}, "on_each_pair's_order": {"agree": 5, "disagree": 0, "too_close_to_tell": 1}, "mean_difference": 0.195, "mean_absolute_difference_as_percent_of_the_mean_size": 8.9, "mean_absolute_difference_in_changes_between_members_as_percent_of_their_mean_size": 14.2}, "CCSD(T) against ωB97M-V": {"on_each_member's_sign": {"agree": 4, "disagree": 0}, "on_each_pair's_order": {"agree": 5, "disagree": 0, "too_close_to_tell": 1}, "mean_difference": 0.055, "mean_absolute_difference_as_percent_of_the_mean_size": 2.5, "mean_absolute_difference_in_changes_between_members_as_percent_of_their_mean_size": 9.9}}}, {"quantity": "the threshold at 0 K of dissociative ionisation, in eV", "methods_and_checks": ["A threshold is the least energy that an electron has to bring for the parts at rest, with no barrier or resonance calculated, and a negative one means that the step gives out energy. Single points in PySCF, in a triple-zeta basis with diffuse functions (quadruple zeta for CCSD(T)), on ωB97X-D3(BJ) structures, with a shared spin–orbit shift and, unless the value is vertical, zero-point energy. A member may never have been made. Each ion has the lowest form that any start reached. Other isomers weren't searched for, and may lie lower. The check that follows covers only the members that are marked as within it. On 16 measured thresholds of dissociative ionisation (of halomethanes, three hydrides and three carbonyls), ωB97M-V is off by a mean of 0.25 eV (2.1%), which passes the limit of 3% that was set beforehand, as do its trends."], "members": [{"member": "e⁻ + SiH → Si⁺ + H + 2 e⁻", "ωB97M-V": 10.99, "PBE0-D3(BJ)": 11.17, "r²SCAN-D4": 11.3, "B2GP-PLYP-D3(BJ)": 10.99, "CCSD(T)": 11.16}, {"member": "e⁻ + SiHBr → SiBr⁺ + H + 2 e⁻", "ωB97M-V": 10.22, "PBE0-D3(BJ)": 10.31, "r²SCAN-D4": 10.36, "B2GP-PLYP-D3(BJ)": 10.21, "CCSD(T)": 10.34}, {"member": "e⁻ + SiHBr2 → SiBr2⁺ + H + 2 e⁻", "ωB97M-V": 11.16, "PBE0-D3(BJ)": 11.18, "r²SCAN-D4": 11.21, "B2GP-PLYP-D3(BJ)": 11.15, "CCSD(T)": 11.27}, {"member": "e⁻ + SiHBr3 → SiBr3⁺ + H + 2 e⁻", "ωB97M-V": 11.29, "PBE0-D3(BJ)": 11.2, "r²SCAN-D4": 11.22, "B2GP-PLYP-D3(BJ)": 11.19, "CCSD(T)": 11.34}], "agreement": {"margin": 0.05, "all methods": {"on_each_member's_sign": {"agree": 4, "disagree": 0}, "on_each_pair's_order": {"agree": 3, "disagree": 2, "too_close_to_tell": 1}}, "PBE0-D3(BJ) against ωB97M-V": {"on_each_member's_sign": {"agree": 4, "disagree": 0}, "on_each_pair's_order": {"agree": 3, "disagree": 0, "too_close_to_tell": 3}, "mean_difference": 0.05, "mean_absolute_difference_as_percent_of_the_mean_size": 0.9, "mean_absolute_difference_in_changes_between_members_as_percent_of_their_mean_size": 26.0}, "r²SCAN-D4 against ωB97M-V": {"on_each_member's_sign": {"agree": 4, "disagree": 0}, "on_each_pair's_order": {"agree": 3, "disagree": 2, "too_close_to_tell": 1}, "mean_difference": 0.108, "mean_absolute_difference_as_percent_of_the_mean_size": 1.3, "mean_absolute_difference_in_changes_between_members_as_percent_of_their_mean_size": 36.4}, "B2GP-PLYP-D3(BJ) against ωB97M-V": {"on_each_member's_sign": {"agree": 4, "disagree": 0}, "on_each_pair's_order": {"agree": 5, "disagree": 0, "too_close_to_tell": 1}, "mean_difference": -0.03, "mean_absolute_difference_as_percent_of_the_mean_size": 0.3, "mean_absolute_difference_in_changes_between_members_as_percent_of_their_mean_size": 8.9}, "CCSD(T) against ωB97M-V": {"on_each_member's_sign": {"agree": 4, "disagree": 0}, "on_each_pair's_order": {"agree": 6, "disagree": 0}, "mean_difference": 0.112, "mean_absolute_difference_as_percent_of_the_mean_size": 1.0, "mean_absolute_difference_in_changes_between_members_as_percent_of_their_mean_size": 10.9}}}, {"quantity": "the threshold at 0 K of dissociative attachment, with the electron on what remains, in eV", "methods_and_checks": ["A threshold is the least energy that an electron has to bring for the parts at rest, with no barrier or resonance calculated, and a negative one means that the step gives out energy. Single points in PySCF, in a triple-zeta basis with diffuse functions (quadruple zeta for CCSD(T)), on ωB97X-D3(BJ) structures, with a shared spin–orbit shift and, unless the value is vertical, zero-point energy. A member may never have been made. Each ion has the lowest form that any start reached. Other isomers weren't searched for, and may lie lower. Thresholds of attachment aren't checked against measurements."], "members": [{"member": "e⁻ + SiH → Si⁻ + H", "ωB97M-V": 1.82, "PBE0-D3(BJ)": 1.53, "r²SCAN-D4": 1.48, "B2GP-PLYP-D3(BJ)": 1.73, "CCSD(T)": 1.64}, {"member": "e⁻ + SiHBr → SiBr⁻ + H", "ωB97M-V": 1.88, "PBE0-D3(BJ)": 1.5, "r²SCAN-D4": 1.46, "B2GP-PLYP-D3(BJ)": 1.69, "CCSD(T)": 1.72}, {"member": "e⁻ + SiHBr2 → SiBr2⁻ + H", "ωB97M-V": 0.54, "PBE0-D3(BJ)": 0.53, "r²SCAN-D4": 0.63, "B2GP-PLYP-D3(BJ)": 0.58, "CCSD(T)": 0.56}, {"member": "e⁻ + SiHBr3 → SiBr3⁻ + H", "ωB97M-V": 0.55, "PBE0-D3(BJ)": 0.53, "r²SCAN-D4": 0.61, "B2GP-PLYP-D3(BJ)": 0.58, "CCSD(T)": 0.64}], "agreement": {"margin": 0.05, "all methods": {"on_each_member's_sign": {"agree": 4, "disagree": 0}, "on_each_pair's_order": {"agree": 4, "disagree": 0, "too_close_to_tell": 2}}, "PBE0-D3(BJ) against ωB97M-V": {"on_each_member's_sign": {"agree": 4, "disagree": 0}, "on_each_pair's_order": {"agree": 4, "disagree": 0, "too_close_to_tell": 2}, "mean_difference": -0.175, "mean_absolute_difference_as_percent_of_the_mean_size": 14.6, "mean_absolute_difference_in_changes_between_members_as_percent_of_their_mean_size": 26.1}, "r²SCAN-D4 against ωB97M-V": {"on_each_member's_sign": {"agree": 4, "disagree": 0}, "on_each_pair's_order": {"agree": 4, "disagree": 0, "too_close_to_tell": 2}, "mean_difference": -0.153, "mean_absolute_difference_as_percent_of_the_mean_size": 19.0, "mean_absolute_difference_in_changes_between_members_as_percent_of_their_mean_size": 36.5}, "B2GP-PLYP-D3(BJ) against ωB97M-V": {"on_each_member's_sign": {"agree": 4, "disagree": 0}, "on_each_pair's_order": {"agree": 4, "disagree": 0, "too_close_to_tell": 2}, "mean_difference": -0.0525, "mean_absolute_difference_as_percent_of_the_mean_size": 7.3, "mean_absolute_difference_in_changes_between_members_as_percent_of_their_mean_size": 15.3}, "CCSD(T) against ωB97M-V": {"on_each_member's_sign": {"agree": 4, "disagree": 0}, "on_each_pair's_order": {"agree": 5, "disagree": 0, "too_close_to_tell": 1}, "mean_difference": -0.0575, "mean_absolute_difference_as_percent_of_the_mean_size": 9.4, "mean_absolute_difference_in_changes_between_members_as_percent_of_their_mean_size": 18.7}}}]}